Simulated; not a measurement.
{"formula": "Ba2CuZrS5", "space_group": "Cmc2_1", "property": "band gap", "method": {"name": "HSE06, without phonons or spin–orbit coupling", "program": "dft", "known_error": "In our tests HSE06 closed several narrow gaps, of up to 0.3 eV, and an optical one of 0.75 eV. A zero can also be false where the real crystal has a lower symmetry."}, "notes": ["The calculation keeps the crystal's symmetry, so it could miss a gap that needs orbitals or charges to order, or atoms to pair."], "values": {"band_gap_eV": 0.0}, "structure": {"cell": {"a": 3.931, "b": 17.693, "c": 12.56}, "sites": [["Ba", "4a", 0, 0.1195, 0], ["Ba", "4a", 0, 0.1256, 0.3666], ["Cu", "4a", 0, 0.4434, 0.2564], ["Zr", "4a", 0, 0.1979, 0.6766], ["S", "4a", 0, 0.0476, 0.6688], ["S", "4a", 0, 0.3004, 0.0407], ["S", "4a", 0, 0.3073, 0.3157], ["S", "4a", 0, 0.3385, 0.6815], ["S", "4a", 0, 0.4992, 0.4151]], "relaxed_in": "r²SCAN+rVV10", "starting_structure": "a calculated one from the Alexandria database"}, "ground_state": {"method": "r²SCAN+rVV10", "program": "dft", "energy_above_hull_meV_per_atom": 67, "band_gap_eV": 0.0, "magnetic_order": "none"}, "run_times": {"this_property": ["HSE06 single point with band energies (18 atoms, 60 k-points, bands at 9 k-points): 64 s on 32 vCPUs (AMD EPYC).", "HSE06 single point (18 atoms, 60 k-points): 6.0 min on 32 vCPUs (AMD EPYC).", "Together these used 3.7 vCPU-hours."]}}